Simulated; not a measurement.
{"formula": "Tl2SnS3", "space_group": "C2/m", "property": "an insulator's gap by self-consistent GW, with excitons in the screening", "method": {"name": "QSGW with the vertex, starting from the crystal as relaxed in r²SCAN+rVV10", "program": "VASP 6.6.1; our DFT code", "as_run": ["QSGW with the vertex, by VASP on top of our DFT code's G₀W₀, on the structure that r²SCAN+rVV10 relaxed in our DFT code, without spin–orbit coupling or phonons. Starting from HSE06, the levels and orbitals are iterated in both G and the screening, first plainly and then with the attraction between electrons and holes in the screening."], "by_quantity": ["band gap, least direct gap: QSGW with the vertex"], "in_general": "Quasiparticle self-consistent GW, with a vertex that adds the attraction between electrons and holes to its screening, and so removes most of plain QSGW's excess. A like method missed measured gaps by 0.3 eV on average over 101 crystals (Großmann and colleagues, 2025). Spin–orbit coupling and phonons, which both narrow gaps, are left out. Our DFT code calculates the first step and VASP the further cycles. Our own scripts extrapolate the first step in plane waves and k-points, add the cycles' change, corrected for their coarse mesh, and interpolate onto denser bands."}, "notes": ["QSGW with the vertex, by VASP on top of our DFT code's G₀W₀, on the structure that r²SCAN+rVV10 relaxed in our DFT code, without spin–orbit coupling or phonons. Starting from HSE06, the levels and orbitals are iterated in both G and the screening, first plainly and then with the attraction between electrons and holes in the screening.", "The attraction between electrons and holes makes the electrons screen more strongly, and that is what narrows the gap."], "caution": "Some of these results are doubtful; see the notes after them.", "values": {"band_gap_by_QSGW_with_the_vertex_in_eV": 2.02, "least_direct_gap_by_QSGW_with_the_vertex_in_eV": 2.11}, "structure": {"cell": {"a": 22.97, "b": 3.851, "c": 7.376, "beta": 93.69}, "sites": [["Tl", "4i", 0.0076, 0, 0.2535], ["Tl", "4i", 0.1614, 0, 0.7854], ["Sn", "4i", 0.3496, 0, 0.7224], ["S", "4i", 0.2172, 0, 0.2815], ["S", "4i", 0.4099, 0, 0.4742], ["S", "4i", 0.4139, 0, 0.9874]], "relaxed_in": "r²SCAN+rVV10", "starting_structure": "a measured one from the Crystallography Open Database"}, "notes_on_the_results": {"notes": ["Band gap by QSGW with the vertex: 2.02 eV, indirect, from Γ to the zone-boundary point k = (0.5, 0.5, 0). The least direct gap is 2.11 eV, at Γ. Here k is in the reciprocal axes of the conventional cell.", "Between the two edge states HSE06 gives a gap of 1.40 eV, one step of GW from it gives 1.96, QSGW gives 2.17 and QSGW with the vertex gives 2.02.", "Spin–orbit coupling narrows r²SCAN's gap by 0.24 eV, which isn't included."], "on_the_method": {"caveats": ["The vertex's step is from 6 k-points, with 58 filled bands and 28 empty ones. The numerical error is about ±0.30 eV, its largest part from the last cycles' scatter."], "uncertainty_of_the_calculation": {"band gap": "0.3 eV"}}}, "run_times": {"this_calculation": ["Our DFT code, G₀W₀@HSE06 quasiparticle energies with their ground state (12 atoms, 10 k-points, 797 bands, 100 eV screening cutoff): 70 s on 4 vCPUs (AMD EPYC).", "Our DFT code, G₀W₀@HSE06 quasiparticle energies with their ground state (12 atoms, 25 k-points, 797 bands, 100 eV screening cutoff): 54 s on 16 vCPUs (Intel Xeon).", "Our DFT code, G₀W₀@r²SCAN quasiparticle energies with their ground state, 2 runs (12 atoms, 4 k-points): 11 s (797 bands, 100 eV screening cutoff) and 21 s (877 bands, 105 eV screening cutoff) on 4 vCPUs (AMD EPYC).", "Our DFT code, G₀W₀@r²SCAN quasiparticle energies with their ground state (12 atoms, 4 k-points, 1,649 bands, 165 eV screening cutoff): 22 s on 16 vCPUs (AMD EPYC).", "Our DFT code, G₀W₀@r²SCAN quasiparticle energies with their ground state (12 atoms, 4 k-points, 3,182 bands, 260 eV screening cutoff): 2.2 min on 60 vCPUs (AMD EPYC).", "Our DFT code, r²SCAN+rVV10 single point with band energies, 2 runs (12 atoms, 36 k-points): 5 s (bands at 2 k-points) and 7 s (bands at 10 k-points) on 4 vCPUs (AMD EPYC).", "Our DFT code, r²SCAN single point, 2 runs (12 atoms): 5 s (36 k-points) and 11 s (120 k-points) on 4 vCPUs (AMD EPYC).", "Our DFT code, r²SCAN single point with band energies (12 atoms, 36 k-points, bands at 75 k-points): 10 s on 16 vCPUs (AMD EPYC).", "Our DFT code, r²SCAN single point with band energies, 3 runs (12 atoms, 36 k-points): from 7 s (bands at 15 k-points) to 9 s (bands at 20 k-points) on 4 vCPUs, summing to 24 s.", "Our DFT code, r²SCAN+SOC single point with band energies (12 atoms, 36 k-points, with a search for the band edges over many further k-points): 14 s on 16 vCPUs (Intel Xeon)."]}}